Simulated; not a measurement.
{"formula": "Hf2TaTe6", "space_group": "C2/m", "property": "plasma frequency and Fermi velocity", "method": {"name": "r²SCAN+rVV10", "program": "The DFT code and BoltzTraP2 26.3.1", "known_error": "In our tests on 28 metals, its plasma frequencies missed the measured ones by 13% in the median and were mostly too high, most of all in the magnets Fe and FeSn, at 1.7 and 2.6 times the measured."}, "notes": ["BoltzTraP2 interpolated the bands from 557 irreducible k-points. The sums over the Fermi surface are at 300 K, without spin–orbit coupling. The plasma frequency is Drude's, unscreened. All electrons are taken to have one mean free path λ, which isn't calculated. Correlations that make electrons heavier are left out."], "values": {"plasma_frequency_eV": 2.95, "rms_fermi_velocity_1e5_m_per_s": 4.98, "resistivity_times_mean_free_path_1e-16_ohm_m2": 29.5, "lowest_plasma_frequency_eV": 0.89, "highest_plasma_frequency_eV": 3.66, "resistivity_times_mean_free_path_along_best_axis_1e-16_ohm_m2": 19.3, "resistivity_times_mean_free_path_along_worst_axis_1e-16_ohm_m2": 280}, "structure": {"cell": {"a": 17.841, "b": 3.862, "c": 8.313, "beta": 108.79}, "sites": [["Hf", "4i", 0.3346, 0, 0.6693], ["Ta", "2a", 0, 0, 0], ["Te", "4i", 0.1653, 0, 0.0761], ["Te", "4i", 0.1647, 0, 0.5855], ["Te", "4i", 0.4968, 0, 0.2446]], "relaxed_in": "r²SCAN+rVV10", "starting_structure": "a calculated one from the Alexandria database"}, "ground_state": {"method": "r²SCAN+rVV10", "program": "dft", "energy_above_hull_meV_per_atom": 45, "magnetic_order": "none"}, "notes_on_the_results": {"notes": ["The plasma frequency is 3.66 eV at 24° from [101], 3.45 along b and 0.89 at 18° from [10−1], with a root mean square of 2.95. On their own k-mesh, these sums have 0.40 states per eV and atom at the Fermi level.", "The resistivity times λ is 19.3 × 10⁻¹⁶ Ω m² at 24° from [101], 21.5 along b and 280 at 18° from [10−1], with a harmonic mean of 29.5."]}, "run_times": {"this_property": ["r²SCAN+rVV10 single point with band energies, 5 runs (9 atoms, 160 k-points): from 11 s (bands at 86 k-points) to 26 s (bands at 557 k-points) on 16 vCPUs (AMD EPYC), summing to 97 s.", "BoltzTraP2, band interpolation and Boltzmann transport, 3 runs (9 atoms, 5 bands): from 3 s (86 irreducible k-points) to 3 s (557 irreducible k-points) on 4 vCPUs (Intel Xeon), summing to 9 s.", "Together these used 26 vCPU-minutes."]}}